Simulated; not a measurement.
{"formula": "NiRh6Ga", "space_group": "C2/m", "property": "magnetic moments under pressure", "method": {"name": "r²SCAN, from cells of slightly less and more volume with the shape and atoms relaxed, at 0 K", "program": "dft", "known_error": "In our tests of r²SCAN on three strongly magnetic metals, the net moment's fall with pressure was within 12% of the measured one in two of them, but three times too small in YFe₂, and in 29 crystals whose d ln m/d ln V was 1 or more, another meta-GGA found no magnetic order in half, and typically differed by a factor of two in the rest."}, "notes": ["The remaining notes are on the crystal's structure and ground state.", "r²SCAN can give a metal moments that are too large, or that the real one lacks, and can choose the wrong order."], "caution": "The crystal's structure or ground state is in some doubt; see the notes after the results.", "structure": {"cell": {"a": 8.392, "b": 3.786, "c": 7.567, "beta": 116.84}, "sites": [["Ni", "2a", 0, 0, 0], ["Rh", "4i", 0.2512, 0, 0.3741], ["Rh", "4i", 0.2484, 0, 0.8751], ["Rh", "4i", 0.4991, 0, 0.7567], ["Ga", "2c", 0, 0, 0.5]], "relaxed_in": "r²SCAN", "starting_structure": "a calculated one from the Alexandria database"}, "values": {"log_moment_slope_with_log_volume": 2.6, "hydrostatic_bulk_modulus_GPa": 247}, "ground_state": {"method": "r²SCAN", "program": "dft", "energy_above_hull_meV_per_atom": 44, "magnetic_order": "ferromagnetic", "kind_of_order_is_decided_in_this_method": false}, "notes_on_the_results": {"notes": ["With 2% less and more volume (steps of 0.02 in ln V), and the shape and atoms relaxed, in the same magnetic order, the pressure changes by +5.20 and −4.70 GPa, which is a bulk modulus of 247 GPa. Each 1% of volume changes a by 0.33%, b by 0.33% and c by 0.35%, and the angles too.", "The integral of the spin density's size, which is 0.24 μB per atom, changes by −5.25% when squeezed and by +5.15% when stretched, so d ln m/d ln V is 2.60. The net moment changes by −0.086 and +0.084 μB per formula unit.", "The remaining notes are on the crystal's structure and ground state.", "The magnetic order is undecided, since the lowest states are too close to rank with confidence."]}, "run_times": {"this_property": ["r²SCAN relaxation in a fixed cell, 7 runs (8 atoms, 882 k-points, spin-polarised): from 24 s (2 steps) to 1.8 min (3 steps) on 16 vCPUs, summing to 5.2 min."]}}